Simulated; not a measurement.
{"formula": "C9H14O3", "space_group": "P-1", "property": "effective masses", "method": {"name": "r²SCAN+rVV10 without spin–orbit coupling or phonons, as the bare bands' conductivity masses, averaged over each edge's carriers at 300 K", "program": "The DFT code and BoltzTraP2 26.3.1"}, "notes": ["A carrier's mass is the harmonic mean over directions.", "The distance to the next band is the least at one k-point, among the states within 0.1 eV of the edge.", "A density-of-states mass gives the effective density of states at 300 K, and can lie under the conductivity mass where a band isn't parabolic.", "Values are capped at 50 mₑ. A heavier mass is only rough, and the interpolation's noise can make it far too light.", "Coordinates of k are in the reciprocal axes of the conventional cell.", "The remaining notes are on the crystal's structure and ground state.", "In a crystal of molecules, the gap in r²SCAN+rVV10 was typically 35 to 45% narrower than by G₀W₀ in our tests."], "caution": "Some of these results are doubtful; see the notes after them.", "structure": {"cell": {"a": 7.369, "b": 8.126, "c": 8.149, "alpha": 88.25, "beta": 80.36, "gamma": 67.51}, "sites": [["C", "2i", 0.0022, 0.474, 0.1694], ["C", "2i", 0.0775, 0.8355, 0.4156], ["C", "2i", 0.1083, 0.1093, 0.4826], ["C", "2i", 0.1404, 0.3747, 0.884], ["C", "2i", 0.1431, 0.3488, 0.0532], ["C", "2i", 0.186, 0.9441, 0.398], ["C", "2i", 0.2831, 0.7922, 0.9787], ["C", "2i", 0.3482, 0.7874, 0.7918], ["C", "2i", 0.4754, 0.6018, 0.7199], ["H", "2i", 0.0036, 0.4527, 0.3014], ["H", "2i", 0.1373, 0.7066, 0.3504], ["H", "2i", 0.1915, 0.7135, 1.0102], ["H", "2i", 0.1947, 0.9287, 0.0266], ["H", "2i", 0.2169, 0.8444, 0.7306], ["H", "2i", 0.2558, 0.2313, 0.0937], ["H", "2i", 0.2483, 0.2625, 0.6603], ["H", "2i", 0.3364, 0.1713, 0.3884], ["H", "2i", 0.3313, 0.899, 0.3195], ["H", "2i", 0.4131, 0.7378, 0.0409], ["H", "2i", 0.3929, 0.5147, 0.7419], ["H", "2i", 0.3879, 1.0187, 0.7789], ["H", "2i", 0.3923, 0.4543, 0.221], ["H", "2i", 0.4776, 0.3955, 0.4142], ["O", "2i", 0.2097, 0.2209, 0.4708], ["O", "2i", 0.2836, 0.2499, 0.7732], ["O", "2i", 0.4685, 0.8925, 0.7519]], "relaxed_in": "r²SCAN+rVV10", "starting_structure": "a measured one from the Crystallography Open Database"}, "values": {"electron_mass_mₑ": 3.4, "electron_masses_by_direction_mₑ": {"at 7° from [01−1]": 1.8, "at 7° from [011]": 4.7, "at 4° from the normal to the bc plane": 9.9}, "electron_density_of_states_mass_mₑ": 3.4, "effective_density_of_conduction_states_at_300_K_per_cm3": 1.6e+20, "conduction_bottom_at": "zone-boundary point k = (0.5, 0.5, 0.5)", "distance_to_the_next_conduction_band_eV": 0.2, "hole_mass_mₑ": 45, "hole_masses_by_direction_mₑ": {"at 3° from [011]": 21, "at 17° from [01−1]": "over 50", "at 17° from the normal to the bc plane": "over 50"}, "hole_density_of_states_mass_mₑ": 20, "effective_density_of_valence_states_at_300_K_per_cm3": 2.3e+21, "valence_top_at": "zone-boundary point k = (0.5, 0, 0)", "distance_to_the_next_valence_band_eV": 0.0}, "ground_state": {"method": "r²SCAN+rVV10", "program": "dft", "energy_above_hull_meV_per_atom": 132, "magnetic_order": "none"}, "notes_on_the_results": {"notes": ["Holes, whose edge lies at the zone-boundary point k = (0.5, 0, 0): 21.3 mₑ at 3° from [011], 80 at 17° from [01−1] and 130 at 17° from the normal to the bc plane, with a harmonic mean of 44.9. Their density-of-states mass, with all bands and valleys, is 20.4 mₑ. At the edge's own wavevector, the next band lies 0.09 eV lower. Among the states within 0.1 eV of the edge, that vertical distance falls to zero.", "HSE06 puts the valence top at Γ, so the holes' masses may differ from these."], "on_the_method": {"known_error": "We have no test on crystals of molecules or on bands as narrow as its electrons' and holes', whose masses depend strongly on the functional, and whose real carriers often hop as small polarons."}}, "run_times": {"this_property": ["r²SCAN+rVV10 single point with band energies, 5 runs (52 atoms, 3×3×3 k-mesh): from 7 s (bands at 61 k-points) to 33 s (bands at 320 k-points) on 16 vCPUs, summing to 90 s.", "BoltzTraP2, band interpolation and Boltzmann transport (52 atoms, 4 bands, 443 irreducible k-points): 8 s on 4 vCPUs (AMD EPYC).", "Together these used 25 vCPU-minutes."]}}